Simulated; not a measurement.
{"title": "A matched pair for the selective deposition of Ru: Ru(EtCp)₂, with Hacac as the inhibitor, on TiN(100) and on Si₃N₄", "precursor": "Ru(EtCp)₂ [bis(ethylcyclopentadienyl)ruthenium]", "inhibitor": "Hacac [acetylacetone (enol)]", "co-reactant": "H₂ [hydrogen]", "series": ["Selective deposition: each precursor, after Hacac [acetylacetone (enol)], on two surfaces. The first is bare TiN(100), and the second is amorphous Si₃N₄ with 4.3 NH₂ and 4.3 NH per nm²", "Selective deposition: Ru(EtCp)₂ [bis(ethylcyclopentadienyl)ruthenium], after each inhibitor, on two surfaces. The first is bare TiN(100), and the second is amorphous Si₃N₄ with 4.3 NH₂ and 4.3 NH per nm²"], "method": "Plane-wave PAW DFT, on periodic slabs. Learned potentials quenched any glass and proposed the poses and paths, and r²SCAN+rVV10 refined the lowest, so it gives the structures, bond lengths and charges. The other functionals' energies are single points on those structures, with hybrids only where the slab has a gap. A lower pose or path may exist, and only a few sorts of first reaction were searched. On a layer those were up to three sorts at what is left of the surface, and one attack on the inhibitor.", "known_errors": "Such calculations failed our test of whether they predict a measured selectivity. A kinetic rule, which we fixed beforehand, turned their energies into a call of growth on one surface, on the other, or with no selectivity. It was right for 22 of 50 published cases (44%), where always saying “no selectivity” is right for 25. Of the 25 selective cases it got 6 and had 3 backwards, and it called 9 of the other 25 selective. Where all the functionals agreed it was right for 19 of 38. On 24 further cases it got 11, as does that same guess. This tests the slabs, the energies and that rule together, and says nothing of any one energy's accuracy. The simpler comparisons of rates that are given here weren't tested themselves, and neither they nor the methods' agreement should be read as a forecast of whether or where a film grows. Each surface is one small, ideal patch, which is taken to stay as it is. A rate is that of the most reactive site that was found, however scarce, so a face with few such sites can seem as reactive as one with many. Steps, grain boundaries, dirt, later reactions, the precursor's decomposition in the gas and the growth of nuclei are left out, so a ratio of first steps' rates isn't a film's selectivity. This method's transition states missed our check against measurements: r²SCAN+rVV10 put 18 of 19, mostly of small molecules on silicon and metals, lower against the gas than experiments do, and was off by 0.38 eV on average (76% of their mean size, or 3.7 decades in a rate at 250 °C), and rev-vdW-DF2 by 0.30 eV (59%). A second check judged r²SCAN+rVV10's mean errors by pass marks that we fixed beforehand. Its measurements are mostly of small molecules, and its desorptions mostly of weakly bound ones, near 200 K. The 55 free-energy barriers to desorption from metals were 22% off, mostly too high, which passes, but is no better than guessing one value for all (rev-vdW-DF2 was 30% off, mostly too low, and misses). Without Au and Ag r²SCAN+rVV10's error is 32%, which would miss. The 31 on bare oxides and graphite were 18% off, which passes (rev-vdW-DF2 was 29% off, and misses). The 20 prefactors of desorption were 1.5 decades off, mostly too high, which only just passes, but is no better than guessing one value for all. The 16 free-energy barriers to a first reaction on metals were 26% off, mostly too low, which misses (rev-vdW-DF2 was 26% off, mostly too low, and misses). The 14 free-energy barriers to a layer's decomposition on metals were 51% off, mostly too high, which misses, and is no better than guessing one value for all (rev-vdW-DF2 was 50% off, and misses). The worst was four times too high, in a perfect layer that left its fragments no free site, and 3 more layers gave no value. The 10 chances that a precursor reacts at a collision were 4.2 decades off, too high in 8, which misses, and is no better than guessing one value for all (rev-vdW-DF2 was 4.0 decades off, too high in 8, and misses). About half of those references are our estimates from the dose that saturates a face, whereas the calculation is for its best site. The 12 chances that H₂ or CH₄ reacts at a collision with a metal were 1.6 decades off, too high in 12, which passes (rev-vdW-DF2 was 1.0 decades off, too high in 10, and passes). The 43 full layers' densities were 27% off, which misses. On metals the outcome was right for 42 of 43 molecules that react on heating, and 18 of 27 that leave whole, which misses. Another 5 of its slowest cases hadn't ended. No rate was checked for a precursor of Mo, Ru or Hf, on a native oxide, or for any precursor on a layer. The Si₃N₄ slab isn't in its lowest form. The values here count from the slab as it was prepared, unless they say otherwise.", "definitions": "Energies are electronic ones, in eV, with no zero-point term. A binding energy, a top and a reaction energy count from the surface and the molecule apart, and are negative where they lie lower. A reaction's top is its highest saddle, or what stands in for one, and its products may lie higher still. Its barrier is that top above the whole molecule's bound state, as it's given. No barrier was searched between that state and the gas or a path's start, so the desorption barrier is taken as the binding's size. A reaction's values are those of the site where its path was followed, and its product may lie lower at another. A table of the fastest reaction's rates takes each method's own fastest at each temperature. But on a layer each reaction's way in from the gas was followed too, and gives the top where it's the harder step. A layer's loss counts from the intact layer, with any co-reactant apart. It's that of one of the better-held molecules, so a weaker one may go sooner, and the last ones later. A method that has no value for it is given r²SCAN+rVV10's in the fates. Those and the uptakes are a freshly dosed layer's, before any co-reactant. A star marks what is bound to the surface, and ·H a molecule or ligand that has taken up a hydrogen.", "rates": {"about": "Rates are by transition-state theory, from each named method's energies on r²SCAN+rVV10's structures, with a value for each temperature. The spread is the range of the methods' logarithms. rev-vdW-DF2 and optB88-vdW are close kin, so their agreement shows little. Gases are ideal, with their translation, rigid rotation, symmetry number and spin. Calculated vibrations are r²SCAN+rVV10's harmonic ones, of the whole molecule and of the surface's light atoms that it engages. A small imaginary one counts as real, and any under 50 cm⁻¹ is raised to that. Estimated vibrations come from a rule of ours, which turns a gas's rigid motions into soft vibrations and is fitted to calculated ones, so their prefactors are only typical ones. On 919 calculated states, most of them outside that fit, it misses the free energy's thermal part by 12% on average (about 13-fold in a rate at 280 °C), and by far more with bulky ligands, so it's shifted to match a like calculated state where there is one. For a bulky precursor that is bonded or reacting on an insulator's layer, that shift instead comes from fits of ours to how tightly its structure is held, made on about 4,000 calculated states. With each face left out in turn, they miss those states' thermal part by 5% on average (about threefold in a rate at 250 °C). They're less sure in the most crowded states, and at a top that is no saddle. On a conductor's layer the same fits are used, and are less sure, since they were made on insulators. They're corrected there by half of their mean miss on the clean face, for that precursor or else for others. Every site is taken to cover 0.2 nm², to match the calculated one, to ignore its neighbours and to trap each molecule that strikes it while it's empty. Desorption follows from that by detailed balance. “At once” marks a constant over kT/h, about 10¹³ s⁻¹, where this theory fails and no spread is given. A reaction's rate is how fast an unreacted site is converted for good, if that were its only reaction. A product can fall back until its by-product leaves, or until a further step uses it up, which is assumed to take a second. Only the time that a site spends unreacted is counted, so a rate can exceed that step's. A layer's group that leaves as a molecule counts as lost only once it's in the gas. An H atom that splits off an arriving molecule on a metal is assumed not to return. The rate includes the wait for a molecule, so it can't exceed the collisions, and methods that all reach that limit may still differ on the barrier. Tunnelling, other conformers and a weakly bound molecule's free gliding are left out, so the spread isn't the whole error. These are single steps on an ideal face, and not rates of growth.", "celsius": [150, 250, 350], "pressures_Pa": {"precursor": 10, "inhibitor": 100, "co-reactant": 100}}, "surfaces": {"TiN(100)": {"is": "bare TiN(100)", "work_function_eV": {"r²SCAN+rVV10": 2.79}}, "Si₃N₄": {"is": "amorphous Si₃N₄ with 4.3 NH₂ and 4.3 NH per nm²", "note": "This is one patch of 1.2 nm² of one glass, whose sites differ from each other and from other patches'. Its top has tetrahedra that share an edge, which may be unusually reactive.", "slab's_band_edges_from_the_vacuum_eV": {"r²SCAN+rVV10": {"highest_filled": -4.53, "lowest_empty": -0.76}, "HSE06-D3(BJ)": {"highest_filled": -5.15, "lowest_empty": -0.75}}}}, "precursor_on_the_clean_surfaces": {"TiN(100)": {"cell": "1.16 nm², 104 atoms before the gas, 3×3 k-points and 510 eV", "doubts": ["Some of these results are doubtful; see the notes after them."], "whole_molecule": {"held_by": "no bond or hydrogen bond, going by distances", "shortest_distances_Å": {"its C to the face's Ti": 2.78}, "bader_charge_of_the_bound_molecule_e": -0.08, "binding_energy_eV": {"r²SCAN+rVV10": -1.09, "rev-vdW-DF2": -0.86, "optB88-vdW": -1.1, "spread": "0.24 eV (22%)"}, "vibrations": "calculated", "desorption": {"log10_prefactor_per_second_at_250_C": 17.9, "log10_rate_constant_per_second": {"r²SCAN+rVV10": [5.9, 8.2, 9.8], "rev-vdW-DF2": [8.6, 10.4, 11.6], "optB88-vdW": [5.8, 8.2, 9.7], "spread": [2.8, 2.2, 1.9]}}}, "fastest_reaction_by_r²SCAN+rVV10_at_250_C": {"equation": "Ru(EtCp)₂ → C₁₄H₁₇Ru* + H*, by C–H scission, on the face's metal atoms", "doubts": ["Some of these results are doubtful; see the notes after them."], "sort": "scission of one of its C–H bonds on the face's metal atoms", "lengths_at_its_top_Å": {"C–H, parting": 2.07}, "bader_charge_of_the_gas's_atoms_at_its_end_e": -1.14, "reaction_energy_eV": {"r²SCAN+rVV10": -0.68, "rev-vdW-DF2": -0.2, "optB88-vdW": -0.58, "spread": "0.48 eV (71%)"}, "vibrations": "calculated", "log10_prefactor_per_second_at_250_C": 13.2, "notes_on_the_results": {"doubts": ["By r²SCAN+rVV10 at 250 °C its H could return within a second, so its rate holds only if that H is carried off.", "On its path the molecule comes near its periodic image, so the values include that contact.", "Its reaction energy is that of a lower form of the product, to which no way was calculated."]}}, "other_reactions": [{"equation": "Ru(EtCp)₂ → C₁₄H₁₇Ru* + H*, by C–H scission, with the H going to the face's N", "doubts": ["Some of these results are doubtful; see the notes after them."], "r²SCAN+rVV10": {"reaction_energy_eV": -0.38}, "notes_on_the_results": {"doubts": ["At 250 °C its product mostly falls back.", "On its path the molecule comes near its periodic image, so the values include that contact."]}}, {"equation": "Ru(EtCp)₂ → Ru(EtCp)* + EtCp*", "r²SCAN+rVV10": {"reaction_energy_eV": -1.98}}], "notes_on_the_results": {"doubts": ["The program warned of the electronic state or energy of the bound molecule (density in vacuum)."]}}, "Si₃N₄": {"cell": "1.16 nm², 105 atoms before the gas, 1×1 k-points and 510 eV", "doubts": ["Some of these results are doubtful; see the notes after them."], "whole_molecule": {"held_by": "no bond or hydrogen bond, going by distances", "shortest_distances_Å": {"its H to the face's Si": 2.65}, "bader_charge_of_the_bound_molecule_e": -0.01, "binding_energy_eV": {"r²SCAN+rVV10": -0.91, "rev-vdW-DF2": -0.8, "optB88-vdW": -1.08, "HSE06-D3(BJ)": -1.05, "ωB97M-V": -1.04, "spread": "0.28 eV (31%)"}, "vibrations": "calculated", "desorption": {"log10_prefactor_per_second_at_250_C": 17.6, "log10_rate_constant_per_second": {"r²SCAN+rVV10": [8.0, 9.8, 11.0], "rev-vdW-DF2": [9.3, 10.9, 12.0], "optB88-vdW": [6.0, 8.2, 9.7], "HSE06-D3(BJ)": [6.3, 8.5, 9.9], "ωB97M-V": [6.5, 8.6, 10.0], "spread": [3.3, 2.7, 2.3]}}}, "fastest_reaction_by_r²SCAN+rVV10_at_250_C": {"equation": "N–H* + Ru(EtCp)₂ → N–Ru(EtCp)* + EtCpH", "doubts": ["Some of these results are doubtful; see the notes after them."], "sort": "exchange of its EtCp with the face's N–H", "lengths_at_its_top_Å": {"N–H, parting": 1.43, "H–C, forming": 1.29, "Ru–N, forming": 2.11}, "reaction_energy_with_the_by_product_in_the_gas_eV": {"r²SCAN+rVV10": 1.74, "rev-vdW-DF2": 1.67, "optB88-vdW": 1.47, "HSE06-D3(BJ)": 1.69, "ωB97M-V": 1.82, "spread": "0.35 eV (20%)"}, "desorption_barrier_of_the_by_product_eV": {"r²SCAN+rVV10": 0.66, "rev-vdW-DF2": 0.56, "optB88-vdW": 0.74, "HSE06-D3(BJ)": 0.54, "ωB97M-V": 0.48, "spread": "0.26 eV (39%)"}, "vibrations": "calculated", "log10_prefactor_per_second_at_250_C": 12.3, "notes_on_the_results": {"doubts": ["A stretch of its way has no located saddle, and a higher one may lie there.", "A path with a saddle 0.18 eV lower was passed over, for its poorer product or its other stages."]}}, "notes_on_the_results": {"doubts": ["The bound molecule comes within 2.7 Å of its periodic image, so its energy includes that contact."]}}}, "inhibitor_on_the_clean_surfaces": {"TiN(100)": {"cell": "1.16 nm², 104 atoms before the gas, 3×3 k-points and 540 eV", "whole_molecule": {"held_by": "2 bonds between its O and the face's Ti and 1 bond between its C and the face's Ti", "shortest_distances_Å": {"its O to the face's Ti": 1.99, "its C to the face's Ti": 2.27}, "its_most_stretched_bond": "C–O, by 14%", "bader_charge_of_the_bound_molecule_e": -1.17, "binding_energy_eV": {"r²SCAN+rVV10": -2.19, "rev-vdW-DF2": -1.7, "optB88-vdW": -1.95, "spread": "0.49 eV (22%)"}, "vibrations": "calculated", "desorption": {"log10_prefactor_per_second_at_250_C": 19.9, "log10_rate_constant_per_second": {"r²SCAN+rVV10": [-0.6, 2.7], "rev-vdW-DF2": [0.3, 4.1, 6.6], "optB88-vdW": [-2.6, 1.8, 4.7]}}}, "fastest_reaction_by_r²SCAN+rVV10_at_250_C": {"equation": "Hacac → acac* + H*, by O–H scission, with the H going to the face's N", "doubts": ["Some of these results are doubtful; see the notes after them."], "sort": "scission of its O–H bond at the face's N", "lengths_at_its_top_Å": {"O–H, parting": 1.14, "H–N, forming": 1.37}, "bader_charge_of_the_gas's_atoms_at_its_end_e": -0.5, "vibrations": "calculated", "log10_prefactor_per_second_at_250_C": 14.4, "notes_on_the_results": {"doubts": ["By r²SCAN+rVV10 at 250 °C its H could return within a second, so its rate holds only if that H is carried off."]}}, "other_reactions": [{"equation": "Hacac → C₅H₇O₂* + H*, by C–H scission, with the H going to the face's N", "notes_on_the_results": {"doubts": ["At 250 °C its product mostly falls back."]}}]}, "Si₃N₄": {"cell": "1.16 nm², 105 atoms before the gas, 1×1 k-points and 540 eV", "whole_molecule": {"held_by": "2 hydrogen bonds between its O and the face's H", "shortest_distances_Å": {"its O to the face's H": 2.11}, "bader_charge_of_the_bound_molecule_e": 0.0, "binding_energy_eV": {"r²SCAN+rVV10": -0.72, "rev-vdW-DF2": -0.67, "optB88-vdW": -0.85, "HSE06-D3(BJ)": -0.76, "ωB97M-V": -0.76, "spread": "0.18 eV (25%)"}, "vibrations": "calculated", "desorption": {"log10_prefactor_per_second_at_250_C": 17.4, "log10_rate_constant_per_second": {"r²SCAN+rVV10": [10.2, 11.6, 12.5], "rev-vdW-DF2": [10.8, 12.0, 12.9], "optB88-vdW": [8.6, 10.3, 11.4], "HSE06-D3(BJ)": [9.7, 11.2, 12.2], "ωB97M-V": [9.6, 11.1, 12.1], "spread": [2.2, 1.7, 1.5]}}}, "fastest_reaction_by_r²SCAN+rVV10_at_250_C": {"equation": "NH₂* + Hacac → acac* + NH₃ (one of its paths)", "doubts": ["Its top is the highest structure on the lowest way through all that DFT's search calculated, and may be no true saddle.", "Some of these results are doubtful; see the notes after them."], "sort": "condensation of its O–H with the face's N–H group", "lengths_at_its_top_Å": {"O–H, parting": 1.83, "H–N, forming": 1.02, "Si–O, forming": 1.73}, "reaction_energy_with_the_by_product_in_the_gas_eV": {"r²SCAN+rVV10": -0.43, "rev-vdW-DF2": -0.37, "optB88-vdW": -0.56, "HSE06-D3(BJ)": -0.5, "ωB97M-V": -0.58, "spread": "0.21 eV (49%)"}, "vibrations": "calculated", "log10_prefactor_per_second_at_250_C": 11.9, "notes_on_the_results": {"doubts": ["An approximate top stands in for its transition state, so its rate is rough."]}}, "other_reactions": [{"equation": "Hacac → acac* + H*, by O–H scission, opening one of the face's Si–N bonds", "notes_on_the_results": {"doubts": ["At 250 °C its product mostly falls back."]}}, {"equation": "NH₂* + Hacac → acac* + NH₃ (one of its paths)", "r²SCAN+rVV10": {"reaction_energy_with_the_by_product_in_the_gas_eV": -0.04, "the_same_with_the_product_settled_to_a_lower_form_which_the_rates_do_not_use_eV": -0.2}}]}}, "inhibitor_layers": {"TiN(100)": {"form": "a layer of C₅H₇O₂ from Hacac, held by O–Ti bonds (Hacac → C₅H₇O₂* + ½ H₂)", "doubts": ["Some of these results are doubtful; see the notes after them."], "molecules_in_the_cell": 6, "molecules_per_nm2": 3.4, "height_Å": 5.0, "bonds_to_the_face": {"O–Ti": {"for_each_molecule": 2.0, "mean_Å": 1.98}}, "share_of_the_face_hidden_from_above": 0.95, "widest_opening_from_above_Å": 0.7, "widest_opening_with_one_missing_Å": 2.2, "energy_of_adding_the_first_eV": {"r²SCAN+rVV10": -2.22, "rev-vdW-DF2": -1.87, "optB88-vdW": -2.12, "spread": "0.35 eV (16%)"}, "loss_by_H₂": {"equation": "C₅H₇O₂* + H₂ → Hacac + H*", "note": "In r²SCAN+rVV10 its top is crossed far faster than this, and the rate is set by the escape of what leaves.", "reaction_energy_with_the_by_product_adsorbed_eV": {"r²SCAN+rVV10": 0.97, "rev-vdW-DF2": 1.17, "optB88-vdW": 1.17, "spread": "0.20 eV (21%)"}, "reaction_energy_with_the_by_product_in_the_gas_eV": {"r²SCAN+rVV10": 2.23, "rev-vdW-DF2": 1.91, "optB88-vdW": 2.25, "spread": "0.34 eV (15%)"}, "vibrations": "calculated", "log10_rate_per_molecule_per_second": {"r²SCAN+rVV10": [-16.7, -11.6, -8.1], "rev-vdW-DF2": [-12.9, -9.2, -7.2], "optB88-vdW": [-16.9, -11.8, -8.3], "spread": [4.0, 2.6, 1.1]}}, "notes_on_the_results": {"doubts": ["The program warned of the cell with 3 molecules (density in vacuum).", "The program warned of the cell with 4 molecules (density in vacuum).", "The program warned of the cell with 5 molecules (density in vacuum).", "The program warned of the cell with 7 molecules (density in vacuum).", "The program warned of the layer with a hole (density in vacuum)."]}}, "Si₃N₄": {"form": "a layer of C₅H₇O₂ from Hacac, held by O–Si bonds, in place of some of the face's NH₂ (Hacac + NH₂* → C₅H₇O₂* + NH₃)", "molecules_in_the_cell": 4, "molecules_per_nm2": 3.4, "height_Å": 4.0, "bonds_to_the_face": {"O–Si": {"for_each_molecule": 1.0, "mean_Å": 1.68}}, "hydrogen_bonds": {"the face's N–H to its O": {"for_each_molecule": 1.0, "mean_Å": 2.02}}, "share_of_the_face_hidden_from_above": 0.93, "widest_opening_from_above_Å": 1.2, "widest_opening_with_one_missing_Å": 3.9, "face's_protons_left_in_the_cell": {"N–H": 7}, "energy_of_adding_the_first_eV": {"r²SCAN+rVV10": -0.43, "rev-vdW-DF2": -0.37, "optB88-vdW": -0.56, "HSE06-D3(BJ)": -0.5, "ωB97M-V": -0.58, "spread": "0.21 eV (49%)"}, "notes_on_the_results": {"doubts": ["By r²SCAN+rVV10 this form wouldn't be taken up in 100 s at 100 Pa and then stay for a second, between 100 and 300 °C, so the layer may not form."]}}}, "precursor_on_a_full_layer": {"TiN(100)": {"cell": "1.78 nm², with 244 atoms in the slab and its layer, 2×2 k-points and a cutoff of 540 eV", "not_searched": ["The clean face's reaction Ru(EtCp)₂ → Ru(EtCp)* + EtCp* wasn't searched here.", "The clean face's reaction Ru(EtCp)₂ → C₁₄H₁₇Ru* + H*, by C–H scission, with the H going to the face's N wasn't searched here.", "The products of scission of one of its C–H bonds on the face's metal atoms didn't keep their bonds as DFT relaxed them."], "whole_molecule": {"held_by": "no bond or hydrogen bond, going by distances", "shortest_distances_Å": {"its C to an inhibitor's H": 2.7}, "height_of_its_Ru_above_the_undisturbed_layer's_highest_heavy_atom_Å": 4.3, "bader_charge_of_the_bound_molecule_e": 0.0, "binding_energy_eV": {"r²SCAN+rVV10": -0.61, "rev-vdW-DF2": -0.53, "optB88-vdW": -0.78, "spread": "0.25 eV (41%)"}, "vibrations": "estimated", "desorption": {"log10_rate_constant_per_second": {"r²SCAN+rVV10": [12.2, "at once", "at once"], "rev-vdW-DF2": ["at once", "at once", "at once"], "optB88-vdW": [10.3, 11.8, 12.8]}}}}, "Si₃N₄": "It isn't given here, since this layer isn't shown to stay at any of these temperatures, by any of the methods."}, "precursor_on_a_layer_with_one_molecule_missing": {"TiN(100)": {"cell": "1.78 nm², with 230 atoms in the slab and its layer, 2×2 k-points and a cutoff of 540 eV", "not_searched": ["The clean face's reaction Ru(EtCp)₂ → Ru(EtCp)* + EtCp* wasn't searched here.", "The clean face's reaction Ru(EtCp)₂ → C₁₄H₁₇Ru* + H*, by C–H scission, with the H going to the face's N wasn't searched here."], "whole_molecule": {"held_by": "no bond or hydrogen bond, going by distances", "shortest_distances_Å": {"its Ru to an inhibitor's H": 3.08}, "height_of_its_Ru_above_the_undisturbed_layer's_highest_heavy_atom_Å": 3.3, "bader_charge_of_the_bound_molecule_e": 0.01, "binding_energy_eV": {"r²SCAN+rVV10": -0.63, "rev-vdW-DF2": -0.54, "optB88-vdW": -0.79, "spread": "0.25 eV (40%)"}, "vibrations": "estimated", "desorption": {"log10_rate_constant_per_second": {"r²SCAN+rVV10": [12.1, "at once", "at once"], "rev-vdW-DF2": ["at once", "at once", "at once"], "optB88-vdW": [10.2, 11.8, 12.8]}}}, "fastest_reaction_by_r²SCAN+rVV10_at_250_C": {"equation": "Ru(EtCp)₂ → C₁₄H₁₇Ru* + H*, by C–H scission, on the face's metal atoms", "doubts": ["Some of these results are doubtful; see the notes after them."], "sort": "scission of one of its C–H bonds on the face's metal atoms", "lengths_at_its_top_Å": {"C–H, parting": 2.2}, "reaction_energy_eV": {"r²SCAN+rVV10": 0.9, "rev-vdW-DF2": 1.17, "optB88-vdW": 0.79, "spread": "0.38 eV (42%)"}, "vibrations": "estimated", "log10_prefactor_per_second_at_250_C": 12.9, "notes_on_the_results": {"doubts": ["By r²SCAN+rVV10 at 250 °C its H could return within a second, so its rate holds only if that H is carried off.", "Its product has a RuC₁₄H₁₇ with no bond to the face or the layer. Whether that would stay wasn't calculated.", "The single point of the reaction's top lies 0.20 eV below the run that made its structure, so the two are probably in different electronic states."]}}}, "Si₃N₄": "It isn't given here, since this layer isn't shown to stay at any of these temperatures, by any of the methods."}, "comparison": {"about": "These are calculated steps on ideal slabs, and no forecast of whether or where a film grows, even where the methods agree. A rule that we built on such steps called 22 of 50 published cases of selective deposition rightly (44%), where always saying “no selectivity” gets 25. What follows comes from the same states as the rates above. The precursor's uptake is how often an empty site gains it for at least a second. Where the bound molecule stays that long, every collision is assumed to count, less any that a calculated saddle before that state turns back. Otherwise it's the collisions times the chance of its likeliest reaction that leaves its central atom there. It has a range where a product can fall back or carry that atom off, or where the whole molecule, if it ignored its neighbours, would fill most sites but leaves within a second, as the further step that uses that state up takes a second or no time. Where r²SCAN+rVV10 has a by-product leave within that second, its calculated exit is the further step, and gives no range. By our own criterion the inhibitor stays where a lone molecule takes the layer's form within 100 s at 100 Pa, and then can't return to the gas within a second. A form that loses an H to a metal, or an acidic one to a bare metallic nitride's N or a metal's adsorbed O (whose hop to the metal is assumed), stays instead unless it's over 0.2 eV uphill in free energy, with that H adsorbed or gone as H₂ at 0.1 Pa, and always where we lack the H's energy. The layer is then taken to be complete, unless heat removes one of its molecules, or takes one over the top of a scission on a metal (other than a β hydrogen's), within a second, which may only thin it, and the precursor then has no rate. Nor has it where a form that wouldn't last crosses such a top, or loses one of two fragments other than H, sooner than it returns to the gas. Otherwise, where no form stays the surface is taken to be clean, though a few molecules may still break there, and where only another form does, whose layer wasn't calculated, the precursor has no rate. A layer is full by our own cut-off on what a further molecule gains, and a missing molecule's site is as it was before the inhibitor came. Further bonds, cross-links and reactions of a molecule's leftover ligands are left out, and only a few sorts of loss were searched. A form that has given off a by-product is assumed not to return, though on a hydroxylated oxide it might, by taking a neighbouring OH's proton.", "the_inhibitor's_fate": {"TiN(100)": {"note": "These leave out its decomposition, which has no calculated rate.", "r²SCAN+rVV10": ["stays unless it decomposes", "stays unless it decomposes", "stays unless it decomposes"], "rev-vdW-DF2": ["stays unless it decomposes", "stays unless it decomposes", "stays unless it decomposes"], "optB88-vdW": ["stays unless it decomposes", "stays unless it decomposes", "stays unless it decomposes"]}, "Si₃N₄": {"r²SCAN+rVV10": ["reacts too slowly to stay", "reacts too slowly to stay", "reacts too slowly to stay"], "rev-vdW-DF2": ["reacts too slowly to stay", "reacts too slowly to stay", "reacts too slowly to stay"], "optB88-vdW": ["reacts too slowly to stay", "reacts too slowly to stay", "reacts too slowly to stay"], "HSE06-D3(BJ)": ["reacts too slowly to stay", "reacts too slowly to stay", "reacts too slowly to stay"], "ωB97M-V": ["reacts too slowly to stay", "reacts too slowly to stay", "reacts too slowly to stay"]}}, "log10_of_the_precursor's_uptake_on_TiN(100)_over_that_on_Si₃N₄": {"without the inhibitor": {"r²SCAN+rVV10": ["16.6 to 21.8", "13.5 to 17.7", "11.4 to 15.0"], "rev-vdW-DF2": ["14.8 to 18.7", "12.1 to 15.2", "10.2 to 12.9"], "optB88-vdW": ["14.2 to 17.1", "11.6 to 13.9", "9.8 to 11.8"], "spread": [4.7, 3.8, 3.2]}}, "at_250_C": {"the inhibitor": "By r²SCAN+rVV10, on TiN(100) the inhibitor stays unless it decomposes, and on Si₃N₄ it reacts too slowly to stay. On TiN(100) the layer's form lasts only if the H that it loses is carried off. On TiN(100) no rate is given for the layer's loss by heat. On Si₃N₄ the inhibitor would react in about 10^4.3 s, so a longer dose or a slightly lower barrier would leave some of it. On Si₃N₄ the inhibitor's own barrier is rough, as its top is no saddle.", "without the inhibitor": "By r²SCAN+rVV10, on TiN(100) the precursor is taken up by reacting (Ru(EtCp)₂ → C₁₄H₁₇Ru* + H*, by C–H scission, on the face's metal atoms), at about 10^-3 s⁻¹, or at about 10^1 s⁻¹ if the product of another path (Ru(EtCp)₂ → C₁₄H₁₇Ru* + H*, by C–H scission, with the H going to the face's N), which can fall back, is used up at once. On TiN(100) that holds only if the H that it loses doesn't return. On Si₃N₄ the precursor is taken up by reacting (N–H* + Ru(EtCp)₂ → N–Ru(EtCp)* + EtCpH), at under 10^-10 s⁻¹. On Si₃N₄ part of that reaction's way has no calculated top, so the rate may be too high. On Si₃N₄ that reaction may have an easier way than the one that is given, so the rate may be too low. Its calculated uptake is at least tenfold faster on TiN(100) by all 3 methods."}}, "run_times": {"about": "Measured hours of all the calculations that this pair draws on, most of which other records share. A card is a GPU.", "programs": ["dft", "dft", "PET-MAD-S 1.6.0", "dft-python", "simple-dftd3 1.7"], "r²SCAN+rVV10": {"core_hours": 1957.86, "card_hours": 0.33}, "rev-vdW-DF2": {"core_hours": 146.35}, "optB88-vdW": {"core_hours": 166.32}, "HSE06-D3(BJ)": {"core_hours": 1.18, "card_hours": 0.13}, "ωB97M-V": {"core_hours": 3.02, "card_hours": 0.23}, "searches, and other runs": {"core_hours": 698.16, "card_hours": 0.27}}}